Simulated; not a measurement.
{"formula": "NaTl2InCl6", "space_group": "I4/m", "property": "effective masses", "method": {"name": "r²SCAN+rVV10 without spin–orbit coupling or phonons, as the bare bands' conductivity masses, averaged over each edge's carriers at 300 K", "program": "The DFT code and BoltzTraP2 26.3.1", "known_error": "We have no test on bands as narrow as its holes', whose masses depend strongly on the functional, and whose real carriers often hop as small polarons, while in our tests the electrons' masses of 12 semiconductors were 8% off HSE06's."}, "notes": ["A carrier's mass is the harmonic mean over directions.", "The distance to the next band is the least at one k-point, among the states within 0.1 eV of the edge.", "Coordinates of k are in the reciprocal axes of the conventional cell.", "The remaining notes are on the crystal's structure and ground state.", "Without spin–orbit coupling, the gap in r²SCAN+rVV10 of a halide of Tl or Pb is typically about 10% too narrow."], "caution": "Some of these results are doubtful; see the notes after them.", "structure": {"cell": {"a": 7.118, "c": 10.543}, "sites": [["Na", "2a", 0, 0, 0], ["Tl", "4d", 0, 0.5, 0.25], ["In", "2b", 0, 0, 0.5], ["Cl", "4e", 0, 0, 0.26], ["Cl", "8h", 0.1982, 0.319, 0]], "relaxed_in": "r²SCAN+rVV10", "starting_structure": "a calculated one from the Open Quantum Materials Database"}, "values": {"electron_mass_mₑ": 0.78, "electron_masses_by_direction_mₑ": {"in the ab plane": 0.84, "along c": 0.68}, "electron_density_of_states_mass_mₑ": 0.76, "effective_density_of_conduction_states_at_300_K_per_cm3": 1.7e+19, "conduction_bottom_at": "Γ", "distance_to_the_next_conduction_band_eV": 2.28, "hole_mass_mₑ": 4.2, "hole_masses_by_direction_mₑ": {"in the ab plane": 4.9, "along c": 3.2}, "hole_density_of_states_mass_mₑ": 8.0, "effective_density_of_valence_states_at_300_K_per_cm3": 5.6e+20, "valence_top_at": "near k = (0.03, 0.03, 0.78)", "distance_to_the_next_valence_band_eV": 0.0}, "ground_state": {"method": "r²SCAN+rVV10", "program": "dft", "energy_above_hull_meV_per_atom": 5, "magnetic_order": "none"}, "notes_on_the_results": {"notes": ["HSE06 puts the valence top at zone-boundary point k = (0, 0, 1), so the holes' masses may differ from these.", "The remaining notes are on the crystal's structure and ground state.", "The crystal lies 5 meV per atom above another structure of this formula, one from Alexandria in space group P2_1/c."]}, "run_times": {"this_property": ["r²SCAN+rVV10 single point with band energies, 3 runs (10 atoms, 4×4×4 k-mesh): from 9 s (bands at 1 k-point) to 14 s (bands at 34 k-points) on 4 vCPUs (Intel Xeon), summing to 35 s.", "r²SCAN+rVV10 single point with band energies, 4 runs (10 atoms, 4×4×4 k-mesh): from 8 s (bands at 262 k-points) to 27 s (bands at 320 k-points) on 16 vCPUs (Intel Xeon), summing to 74 s.", "BoltzTraP2, band interpolation and Boltzmann transport (10 atoms, 5 bands, 510 irreducible k-points): 18 s on 4 vCPUs (AMD EPYC).", "Together these used 23 vCPU-minutes."]}}